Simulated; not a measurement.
{"film": "amorphous Al₂O₃", "guest": "Ir", "charge": "+1", "method": "Plane-wave PAW DFT in our DFT code, at Γ, in fixed periodic cells with one added atom of the guest. Many starts were proposed by a learned potential, and r²SCAN found every structure here, with a cutoff of 330 eV, coarse grids and a held total spin. Energies are single points at those structures, with a free spin and the program's search for lower electronic states, in r²SCAN, r²SCAN+rVV10 and PBEsol at 570 eV, and in HSE06 and DD-PBE0 at 510 eV. (The cutoffs are smooth, and the program's warnings quote their upper ends, 10% higher.) Another method may prefer another site, spin or path than r²SCAN's. DD-PBE0 is PBE0 with 1/ε∞ of exact exchange, here 0.36. A full shell with a wide gap was tested for a magnetic state only in r²SCAN. There is no spin–orbit coupling, and no thermal or zero-point term. A cell's highest filled and lowest empty Kohn–Sham levels are given where they lie at the guest, shifted for its images, which can put them outside the gap.", "cells": "The film is modelled by 6 periodic cells, with no surface, which were chosen from 8 for a low energy and a wide gap. First the learned potential PET-MAD-S 1.6 quenched them from the melt at a median rate of about 60 K/ps, with springs to keep hot anions from pairing. r²SCAN, in an earlier build of our DFT code, then aged each by keeping whichever of over 100 local disturbances lowered it, and r²SCAN+rVV10 relaxed it to zero stress. This record uses 4 of them.", "check_against_measurements": "This film and charge haven't been checked. In the method's main check, which it missed, singly charged ions' barriers in SiO₂ and As₂Se₃ were about a quarter too low. Six looser comparisons were from 56% too low to 31% too high, and four disputed or doubtful measurements were missed by factors of 2 to 9.", "known_errors": "Cells' barriers scatter by a median 21% of their mean. A missed chain leaves a barrier too high, and a missed site too low. Searched twice as hard from another seed, 11 barriers under 2.8 eV moved by a mean of 7% (37% at worst). Higher ones are usually too high: 11 moved by a mean of 12% (39% at worst), mostly downwards. The RPA, at r²SCAN's structures, differed from 113 full shells' barriers by a mean of 4%, and VASP's r²SCAN from 14 barriers by 1%. In cells four times as large, 9 barriers at charge +1 moved by a mean of 1.4%, and 3 other saddles weren't found again. Real films have rarer and deeper traps, and other defects, than a few small cells do.", "film_alone": {"atoms_in_a_cell": {"Al": 44, "O": 66}, "density_g_per_cm3": 3.18, "r²SCAN_permittivity_at_Γ_as_a_median_of_three_cells": {"static": 7.99, "optical": 2.79}, "gap_at_Γ_eV": {"r²SCAN": 4.46, "r²SCAN+rVV10": 4.38, "PBEsol": 3.7, "HSE06": 5.53, "DD-PBE0": 7.41}}, "definitions": "A cell's barrier is the highest top on the lowest chain of hops found that takes the guest from its lowest site to a site at least 10 Å away, and counts from the lowest site. The search, in r²SCAN, pulled the guest from the low sites in many directions, ran elastic bands between some of them, converged the saddles that mattered, and relaxed to both sides of each. The other methods were run only at the first site and r²SCAN's one or two highest tops, so they can miss their own highest. It's that atom's own barrier, with no field and no other defect. The charge is the whole cell's, and the barrier has no correction for its images. The film's strain energy is that of its atoms as they stand, with the guest taken away, over the untouched film. Its lasting change compares the last site with the first, each emptied and relaxed. Two of the film's atoms count as bonded up to 0.33 Å over their covalent radii's sum, unless both are Si, Ge, B or P and they share two or more N, O or C neighbours. A bond is listed as broken or made only if their distance also changes by over 0.5 Å, and a metal's contacts with metals, Si or Ge aren't listed.", "this_charge's_mean_energy_over_the_stablest_at_mid-gap_eV": {"r²SCAN": 0.0, "HSE06": 0.09}, "methods_spread_percent_of_r²SCAN's": 13, "methods_agree_on_the_cells'_order": true, "rates": {"about": "log₁₀ of the rate a second of such a move, from each method's mean barrier, with an assumed prefactor of 10¹³ a second, no field, and the film and the charge unchanged. An error of 0.2 eV is 1.5 powers of ten at 400 °C.", "100 °C": {"r²SCAN": -30.2, "r²SCAN+rVV10": -30.2, "PBEsol": -27.1, "HSE06": -31.2, "DD-PBE0": -32.8, "r²SCAN's_slowest_and_fastest_cells": [-37.8, -23.7]}, "400 °C": {"r²SCAN": -11.0, "r²SCAN+rVV10": -11.0, "PBEsol": -9.2, "HSE06": -11.5, "DD-PBE0": -12.4, "r²SCAN's_slowest_and_fastest_cells": [-15.2, -7.3]}}, "by_cell": {"cell 1": {"search": "11 paths that a learned potential proposed, 321 pulls and 12 bands met 176 sites and 50 converged saddles, in 11,847 force calls, of which the last 4,972 gained little or nothing.", "r²SCAN": {"lowest_site": {"film's_bonds_changed": {"broken": {"Al–O": 1}}, "neighbours_Å": "O 2.04, O 2.04, O 2.07, O 2.15, Al 2.35", "guest's_Bader_charge_e": 0.28, "cell's_moment_μB": 0, "highest_filled_level": {"over_the_film's_valence_edge_eV": 1.3, "share_on_the_guest": 0.69}, "film's_strain_energy_eV": 2.14, "atoms_within_3.6_Å_of_the_guest_xyz": "O -1.84 0.52 0.70; O 1.92 -0.48 -0.51; O 0.96 1.82 0.21; O -0.51 -2.02 -0.54; Al 0.07 -0.36 2.32; Al 1.39 -2.18 -0.65; Al 2.56 0.96 0.32; O -1.26 2.36 -1.22; Al 0.53 2.57 -1.36; O 0.53 1.35 -2.63; O -2.20 -0.10 -2.17; Al -1.84 -1.87 -1.74; Al -2.16 2.23 0.58; O -0.85 -2.01 2.34; O 0.67 1.49 2.81; Al -0.60 -3.10 0.97; O 1.29 -2.90 0.93; Al -3.33 -0.35 0.48; O 1.72 -0.90 2.79; Al -1.26 1.26 -2.91; Al 0.66 3.01 1.77"}, "highest_top": {"distance_from_the_lowest_site_Å": 6.8, "film's_bonds_changed_since_then": {"broken": {"Al–O": 1}, "made": {"Al–O": 4}}, "neighbours_Å": "O 1.97, O 2.07, O 2.12, Al 2.32, O 2.62", "guest's_Bader_charge_e": 0.11, "cell's_moment_μB": 0, "highest_filled_level": {"over_the_film's_valence_edge_eV": 1.09, "share_on_the_guest": 0.69}, "lowest_empty_level": {"over_the_film's_valence_edge_eV": 3.12, "share_on_the_guest": 0.52}, "film's_strain_energy_eV": 3.83, "atoms_within_3.6_Å_of_the_guest_xyz": "O -0.70 1.72 0.64; O 0.41 -1.13 1.69; O -0.66 0.76 -1.87; Al -0.85 -1.14 -1.84; Al 0.01 2.37 -0.96; O 1.27 -1.38 -1.83; Al 1.65 0.23 2.10; O -0.93 -2.65 -0.89; O 2.83 -0.60 0.79; Al -1.31 -1.05 2.53; Al 2.41 -1.80 -0.49; O 0.26 1.00 3.05; Al 0.05 -3.03 1.11; O 2.32 1.80 1.47; O -1.75 -2.39 1.50; Al -0.55 2.57 2.30; Al -2.38 1.38 -2.21; O -2.80 -0.63 -2.11"}, "hops": [{"top_eV": 3.5, "neighbours_at_the_top_Å": "O 2.03, O 2.09, O 2.22, O 2.34, Al 2.47, O 2.60, Al 2.75", "next_site_eV": 2.27, "neighbours_there_Å": "O 2.04, O 2.08, O 2.10, O 2.12, Al 2.49, Al 2.70", "guest_moves_Å": 2.9, "film's_largest_move_Å": 0.7, "lesser_sites_passed": 1}, {"top_eV": 3.32, "top_is": "the highest point of a pull or a band, as no saddle converged", "neighbours_at_the_top_Å": "O 2.05, O 2.09, O 2.11, Al 2.29, Al 2.37, O 2.38, O 2.48", "next_site_eV": 1.85, "neighbours_there_Å": "O 2.04, O 2.10, O 2.19, O 2.23, Al 2.33, Al 2.55", "guest_moves_Å": 2.0, "film's_largest_move_Å": 0.6, "lesser_sites_passed": 1}, {"top_eV": 2.39, "top_is": "the highest point of a pull or a band, as no saddle converged", "neighbours_at_the_top_Å": "O 2.06, O 2.20, O 2.21, Al 2.31, O 2.31", "next_site_eV": 0.75, "neighbours_there_Å": "O 1.98, O 2.12, O 2.14, Al 2.47, Al 2.57, Al 3.12", "guest_moves_Å": 1.3, "film's_largest_move_Å": 0.6}, {"top_eV": 3.57, "neighbours_at_the_top_Å": "O 1.97, O 2.07, O 2.12, Al 2.32, O 2.62", "next_site_eV": 2.12, "neighbours_there_Å": "O 2.06, O 2.09, O 2.11, O 2.13, Al 2.33", "guest_moves_Å": 2.7, "film's_largest_move_Å": 0.6, "lesser_sites_passed": 3}, {"top_eV": 3.22, "neighbours_at_the_top_Å": "O 2.03, O 2.09, O 2.17, Al 2.38, O 2.54, O 2.66, Al 2.73, Al 2.74", "next_site_eV": 1.77, "neighbours_there_Å": "O 2.00, O 2.05, O 2.10", "guest_moves_Å": 1.4, "film's_largest_move_Å": 0.6, "lesser_sites_passed": 2}, {"top_eV": 2.49, "top_is": "the highest point of a pull or a band, as no saddle converged", "neighbours_at_the_top_Å": "O 1.91, O 1.94, O 2.61", "next_site_eV": 1.55, "neighbours_there_Å": "O 2.15, O 2.18, O 2.23, O 2.30, Al 2.59, Al 3.12", "guest_moves_Å": 1.1, "film's_largest_move_Å": 0.9}], "film's_bonds_changed_at_the_end": {"broken": {"Al–O": 1}, "made": {"Al–O": 3}}, "lasting_change_in_the_film_eV": 0.0}}, "cell 2": {"search": "15 paths that a learned potential proposed, 324 pulls and 19 bands met 158 sites and 66 converged saddles, in 11,214 force calls, of which the last 3,963 gained little or nothing.", "r²SCAN": {"lowest_site": {"film's_bonds_changed": {"broken": {"Al–O": 1}}, "neighbours_Å": "O 2.05, O 2.08, O 2.08, O 2.14, Al 2.36", "guest's_Bader_charge_e": 0.21, "cell's_moment_μB": 0, "highest_filled_level": {"over_the_film's_valence_edge_eV": 0.85, "share_on_the_guest": 0.72}, "film's_strain_energy_eV": 2.01, "atoms_within_3.6_Å_of_the_guest_xyz": "O 1.18 1.65 0.32; O -0.25 0.27 2.05; O 0.89 0.21 -1.87; O -1.56 -1.46 -0.18; Al -2.30 0.46 0.25; Al -0.23 2.20 1.42; Al 2.44 1.14 -0.91; Al 1.42 -0.39 2.55; O -1.88 2.20 0.72; Al 1.83 -1.43 -1.92; O 2.73 -0.20 1.39; O 2.19 -2.31 -0.35; O 1.27 -2.20 2.25; Al 1.13 -3.12 0.80; Al -1.27 -2.72 -1.65; O 0.44 -2.61 -2.19; Al -1.88 -2.63 1.20; Al -1.62 -0.42 3.05; O -2.95 0.00 1.90; Al 0.87 1.60 -3.04; O 3.33 -0.41 -1.28"}, "highest_top": {"distance_from_the_lowest_site_Å": 5.0, "film's_bonds_changed_since_then": {"broken": {"Al–O": 1}, "made": {"Al–O": 2}}, "neighbours_Å": "O 2.00, O 2.02, O 2.09, Al 2.27, O 2.55", "guest's_Bader_charge_e": 0.22, "cell's_moment_μB": 0.0, "guest's_Hirshfeld_moment_μB": 0.01, "highest_filled_level": {"over_the_film's_valence_edge_eV": 1.13, "share_on_the_guest": 0.61}, "lowest_empty_level": {"over_the_film's_valence_edge_eV": 2.66, "share_on_the_guest": 0.62}, "film's_strain_energy_eV": 4.33, "atoms_within_3.6_Å_of_the_guest_xyz": "O 1.31 1.35 0.67; O -0.19 -1.65 -1.15; O -1.35 1.26 0.97; Al 0.74 0.66 -2.04; O -1.11 -1.70 1.54; Al -0.06 -2.63 0.45; O 1.69 -2.12 0.21; Al 0.11 2.08 1.79; O 0.02 0.51 2.79; Al -1.67 -0.08 2.38; O -0.68 0.34 -2.99; Al -1.52 -1.44 -2.34; Al 1.73 -2.11 -1.57; O 1.92 -0.59 -2.55; O 1.52 2.21 -1.94; Al 1.84 2.89 -0.25; Al -2.75 2.16 0.33; O -2.69 1.92 -1.38"}, "hops": [{"top_eV": 1.63, "neighbours_at_the_top_Å": "O 1.95, O 2.03, Al 2.42, Al 2.64", "next_site_eV": 0.39, "neighbours_there_Å": "O 2.03, O 2.18, O 2.22, O 2.29, Al 2.42, Al 2.84", "guest_moves_Å": 2.8, "film's_largest_move_Å": 0.5, "lesser_sites_passed": 2}, {"top_eV": 2.72, "neighbours_at_the_top_Å": "O 2.00, O 2.02, O 2.09, Al 2.27, O 2.55", "next_site_eV": 1.31, "neighbours_there_Å": "O 2.00, O 2.10, O 2.10, O 2.12, Al 2.45, Al 2.46", "guest_moves_Å": 3.8, "film's_largest_move_Å": 0.6, "lesser_sites_passed": 5}, {"top_eV": 2.58, "neighbours_at_the_top_Å": "O 2.02, O 2.03, O 2.26, O 2.39, O 2.42, Al 2.50, Al 2.62, Al 2.63", "next_site_eV": 1.64, "neighbours_there_Å": "O 2.09, O 2.12, O 2.16, O 2.21, Al 2.54", "guest_moves_Å": 1.6, "film's_largest_move_Å": 1.1, "lesser_sites_passed": 5}, {"top_eV": 2.33, "neighbours_at_the_top_Å": "O 2.02, O 2.11, O 2.11", "next_site_eV": 1.07, "neighbours_there_Å": "O 2.06, O 2.10, O 2.12, O 2.21, Al 2.82", "guest_moves_Å": 1.5, "film's_largest_move_Å": 0.7, "lesser_sites_passed": 1}, {"top_eV": 1.89, "neighbours_at_the_top_Å": "O 2.06, O 2.10, O 2.17, Al 2.47, O 2.60, Al 2.71", "next_site_eV": 0.4, "neighbours_there_Å": "O 2.05, O 2.06, O 2.07, O 2.12, Al 2.44", "guest_moves_Å": 0.9, "film's_largest_move_Å": 0.8, "lesser_sites_passed": 1}, {"top_eV": 2.27, "neighbours_at_the_top_Å": "O 1.93, O 2.07, Al 2.43, Al 2.56", "next_site_eV": 0.29, "neighbours_there_Å": "O 2.06, O 2.09, O 2.10, O 2.10, Al 2.50", "guest_moves_Å": 3.8, "film's_largest_move_Å": 0.8, "lesser_sites_passed": 3}], "film's_bonds_changed_at_the_end": {"broken": {"Al–O": 2}, "made": {"Al–O": 3}}, "lasting_change_in_the_film_eV": 0.45}}, "cell 3": {"search": "13 paths that a learned potential proposed, 618 pulls and 27 bands met 243 sites and 74 converged saddles, in 21,407 force calls, of which the last 821 gained little or nothing.", "r²SCAN": {"lowest_site": {"film's_bonds_changed": {"broken": {"Al–O": 1}, "made": {"Al–O": 1}}, "neighbours_Å": "O 2.09, O 2.13, O 2.14, O 2.15, Al 2.52, Al 2.53", "guest's_Bader_charge_e": 0.25, "cell's_moment_μB": 0, "highest_filled_level": {"over_the_film's_valence_edge_eV": 1.68, "share_on_the_guest": 0.75}, "film's_strain_energy_eV": 2.44, "atoms_within_3.6_Å_of_the_guest_xyz": "O -0.05 -2.05 0.44; O -1.97 -0.42 0.71; O -0.30 2.12 -0.02; O 1.91 0.46 -0.89; Al 2.30 -0.02 1.02; Al -1.90 1.53 0.68; O -2.00 -0.75 -1.89; O 1.47 -0.43 2.54; O 0.74 -2.01 -2.12; Al 2.04 -0.85 -2.14; Al -1.56 -2.23 1.46; Al 0.85 2.81 1.06; O -1.42 1.53 2.46; Al 0.10 0.73 3.17; O -2.65 1.82 -0.98; Al 0.20 -3.26 -0.84; Al -0.88 -1.78 -2.79; Al -3.13 -1.29 -0.61; O 3.05 -1.53 0.49; Al 2.07 2.27 -1.57; O 1.17 2.04 2.58; Al -2.39 0.86 -2.40; O 0.71 2.03 -2.76"}, "highest_top": {"distance_from_the_lowest_site_Å": 9.6, "film's_bonds_changed_since_then": {"broken": {"Al–O": 3}, "made": {"Al–O": 4}}, "neighbours_Å": "O 2.07, O 2.16, O 2.24, O 2.38, O 2.62", "guest's_Bader_charge_e": 0.31, "cell's_moment_μB": 0, "highest_filled_level": {"over_the_film's_valence_edge_eV": 1.97, "share_on_the_guest": 0.74}, "lowest_empty_level": {"over_the_film's_valence_edge_eV": 3.52, "share_on_the_guest": 0.63}, "film's_strain_energy_eV": 2.83, "atoms_within_3.6_Å_of_the_guest_xyz": "O 0.38 2.03 0.13; O 1.50 0.19 -1.54; O -1.46 -0.55 1.61; O -1.00 -1.29 -1.74; Al 1.27 1.43 1.71; O 0.78 -2.24 1.13; Al 0.62 -1.16 -2.36; Al 2.02 1.90 -1.04; Al -1.28 2.67 0.26; Al -0.90 -2.38 1.72; Al -0.42 0.03 3.06; O 1.36 -0.07 2.80; O -2.66 1.63 0.50; Al 2.20 -2.30 0.01; O -0.29 1.80 2.68; O 2.74 1.65 0.65; O 1.33 -2.60 -1.60; Al -3.16 0.19 1.59"}, "hops": [{"top_eV": 1.46, "neighbours_at_the_top_Å": "O 1.99, O 2.05, O 2.11, O 2.46, O 2.52, Al 2.54", "next_site_eV": 0.33, "neighbours_there_Å": "O 2.01, O 2.03, O 2.07, O 2.23, Al 2.41", "guest_moves_Å": 3.0, "film's_largest_move_Å": 1.0, "lesser_sites_passed": 4}, {"top_eV": 2.72, "top_is": "the highest point of a pull or a band, as no saddle converged", "neighbours_at_the_top_Å": "O 2.00, O 2.03, O 2.06, O 2.26, Al 2.52", "next_site_eV": 1.43, "neighbours_there_Å": "O 1.98, O 2.05, O 2.06, O 2.16, Al 2.56, Al 2.74", "guest_moves_Å": 3.3, "film's_largest_move_Å": 1.1, "lesser_sites_passed": 6}, {"top_eV": 2.27, "neighbours_at_the_top_Å": "O 1.96, O 2.06, O 2.07, Al 2.45, O 2.64, Al 2.70, Al 2.88", "next_site_eV": 0.89, "neighbours_there_Å": "O 1.98, O 2.12, O 2.24, Al 2.69, Al 2.81", "guest_moves_Å": 2.1, "film's_largest_move_Å": 0.8, "lesser_sites_passed": 2}, {"top_eV": 1.79, "top_is": "the highest point of a pull or a band, as no saddle converged", "neighbours_at_the_top_Å": "O 2.01, O 2.03, O 2.31, Al 2.53, Al 2.79", "next_site_eV": 0.67, "neighbours_there_Å": "O 2.02, O 2.04, O 2.17, O 2.20, Al 2.58, Al 2.59", "guest_moves_Å": 1.5, "film's_largest_move_Å": 0.8}, {"top_eV": 2.1, "neighbours_at_the_top_Å": "O 2.03, O 2.15, Al 2.40, O 2.45, Al 2.94", "next_site_eV": 0.34, "neighbours_there_Å": "O 2.08, O 2.10, O 2.12, O 2.14", "guest_moves_Å": 2.5, "film's_largest_move_Å": 1.3, "lesser_sites_passed": 4}, {"top_eV": 2.76, "neighbours_at_the_top_Å": "O 2.07, O 2.16, O 2.24, O 2.38, O 2.62", "next_site_eV": 2.36, "neighbours_there_Å": "O 2.09, O 2.17, O 2.19, O 2.20, Al 2.44", "guest_moves_Å": 3.3, "film's_largest_move_Å": 1.2, "lesser_sites_passed": 4}], "film's_bonds_changed_at_the_end": {"broken": {"Al–O": 3}, "made": {"Al–O": 4}}, "lasting_change_in_the_film_eV": 0.93}}, "cell 4": {"search": "10 paths that a learned potential proposed, 609 pulls and 37 bands met 327 sites and 76 converged saddles, in 23,343 force calls, of which the last 5,097 gained little or nothing.", "r²SCAN": {"first_site": {"film's_bonds_changed": {"broken": {"Al–O": 3}, "made": {"Al–O": 2}}, "neighbours_Å": "O 2.03, O 2.04, O 2.10, O 2.19, Al 2.52, Al 2.59", "guest's_Bader_charge_e": 0.27, "cell's_moment_μB": 0, "highest_filled_level": {"over_the_film's_valence_edge_eV": 1.41, "share_on_the_guest": 0.7}, "film's_strain_energy_eV": 1.74, "atoms_within_3.6_Å_of_the_guest_xyz": "O 1.55 0.89 0.96; O -1.61 0.92 0.84; O -1.62 -0.56 -1.20; O 1.68 -1.30 -0.51; Al 2.28 0.51 -0.93; Al 0.69 -2.44 0.50; Al -2.84 -0.28 0.39; Al 1.25 2.58 0.52; O -0.02 1.28 -2.64; O -0.26 -2.19 1.95; Al 1.98 -0.19 2.23; Al -1.52 0.52 -2.62; Al -1.83 -2.31 -1.11; O -0.37 -3.12 -0.77; O -2.62 -2.07 0.44; Al -1.59 2.56 1.52; O 2.33 2.42 -0.88; O -0.23 3.51 0.54"}, "highest_top": {"distance_from_the_lowest_site_Å": 4.2, "film's_bonds_changed_since_then": {"broken": {"Al–O": 3}, "made": {"Al–O": 4}}, "neighbours_Å": "O 2.01, O 2.03, O 2.12, Al 2.26, O 2.34, Al 2.57", "guest's_Bader_charge_e": 0.16, "cell's_moment_μB": 0, "highest_filled_level": {"over_the_film's_valence_edge_eV": 1.22, "share_on_the_guest": 0.64}, "lowest_empty_level": {"over_the_film's_valence_edge_eV": 3.02, "share_on_the_guest": 0.56}, "film's_strain_energy_eV": 4.05, "atoms_within_3.6_Å_of_the_guest_xyz": "O -1.32 -1.52 -0.01; O -1.07 0.45 -1.66; O 1.18 0.20 1.75; Al -0.53 0.09 2.19; O 1.76 0.44 -1.48; Al 2.51 0.38 0.43; Al 0.37 -0.06 -2.59; Al -1.98 -1.30 -1.65; O -0.09 2.98 0.56; O -1.67 1.40 2.38; O 0.58 -3.16 -0.97; O -0.72 -1.59 -2.88; O -1.07 -1.31 2.94; O 2.62 2.18 0.32; Al -1.03 -3.36 -0.20"}, "hops": [{"top_eV": 3.07, "top_is": "the highest point of a pull or a band, as no saddle converged", "neighbours_at_the_top_Å": "O 2.04, O 2.07, O 2.10, O 2.16, Al 2.28, Al 2.55", "next_site_eV": 1.09, "neighbours_there_Å": "O 2.04, O 2.11, O 2.11, O 2.12, Al 2.32", "guest_moves_Å": 2.1, "film's_largest_move_Å": 2.0, "lesser_sites_passed": 3}, {"top_eV": 2.12, "top_is": "the highest point of a pull or a band, as no saddle converged", "neighbours_at_the_top_Å": "O 2.01, O 2.12, O 2.15, O 2.49, Al 2.51, Al 2.78", "next_site_eV": 0.23, "neighbours_there_Å": "O 2.07, O 2.08, O 2.11, O 2.12, Al 2.45", "guest_moves_Å": 1.9, "film's_largest_move_Å": 0.9}, {"top_eV": 1.69, "neighbours_at_the_top_Å": "O 1.97, O 2.08, O 2.14, O 2.46, O 2.56, Al 2.61, Al 2.68", "next_site_eV": 0.51, "neighbours_there_Å": "O 1.98, O 2.06, O 2.11, O 2.12, Al 2.79", "guest_moves_Å": 2.9, "film's_largest_move_Å": 0.6, "lesser_sites_passed": 3}, {"top_eV": 3.76, "neighbours_at_the_top_Å": "O 2.01, O 2.03, O 2.12, Al 2.26, O 2.34, Al 2.57", "next_site_eV": 1.48, "neighbours_there_Å": "O 2.02, O 2.06, O 2.09, O 2.18, Al 2.35, Al 2.49, O 2.56", "guest_moves_Å": 3.5, "film's_largest_move_Å": 1.0, "lesser_sites_passed": 4}, {"top_eV": 3.75, "neighbours_at_the_top_Å": "O 1.89, O 1.93, Al 2.52, Al 2.53, O 2.64, Al 2.89", "next_site_eV": 2.29, "neighbours_there_Å": "O 1.95, O 2.03, O 2.14, O 2.46, Al 2.47, O 2.50, Al 2.55, Al 2.65", "guest_moves_Å": 2.7, "film's_largest_move_Å": 1.9, "lesser_sites_passed": 4}, {"top_eV": 3.6, "neighbours_at_the_top_Å": "O 1.96, O 2.08, O 2.15, Al 2.52, Al 2.52, O 2.63", "next_site_eV": 1.6, "neighbours_there_Å": "O 2.02, O 2.09, O 2.10, O 2.14, Al 2.31, Al 2.49", "guest_moves_Å": 2.4, "film's_largest_move_Å": 2.2, "lesser_sites_passed": 1}], "film's_bonds_changed_at_the_end": {"broken": {"Al–O": 5}, "made": {"Al–O": 5}}, "lasting_change_in_the_film_eV": 0.08}}}, "doubts": ["Some of these results are doubtful; see the notes after them."], "notes_on_the_results": {"doubts": ["In cell 3 the guest leaves the film damaged, so a lower way probably exists, which may be a collective one.", "The search in cell 3 was still finding lower chains or sites near its end."]}, "run_times": ["further relaxations at one charge, in r²SCAN at the searches' cutoff, in our DFT code, 4 runs (111 atoms): 55 to 67 s each on one H200.", "a stretch of the search for hops, in r²SCAN at the searches' cutoff, in our DFT code, 8 runs (111 atoms): 340 to 1,349 s each on one H200.", "searches for saddles and their ends with a learned potential, and not DFT, 8 runs (111 atoms): 618 to 802 s each on one shared H100.", "saddles from proposed paths, in r²SCAN at the searches' cutoff, in our DFT code, 4 runs (111 atoms): 230 to 261 s each on one H200.", "single points in r²SCAN, with the search for lower states, in our DFT code, 15 runs (110 to 111 atoms): 30 to 1,156 s each on 8 vCPUs (AMD EPYC, AMD EPYC 9755, Intel Xeon).", "single points in r²SCAN, then r²SCAN+rVV10, then PBEsol, with the search for lower states, in our DFT code, 12 runs (111 atoms): 216 to 844 s each on 8 vCPUs (AMD EPYC, AMD EPYC 9755, Intel Xeon).", "single points in HSE06, then DD-PBE0, with the search for lower states, in our DFT code, 8 runs (111 atoms): 25 to 71 s each on one H200.", "relaxations of the film with the guest taken out, in r²SCAN at the searches' cutoff, in our DFT code, 4 runs (110 atoms): 106 to 215 s each on 4 vCPUs (AMD EPYC, AMD EPYC 9755).", "bands that could complete a lower chain, in r²SCAN at the searches' cutoff, in our DFT code, 4 runs (111 atoms): 43 to 78 s each on one H100.", "a stretch of the search for hops, in r²SCAN at the searches' cutoff, in our DFT code, 3 runs (111 atoms): 432 to 475 s each on one H100.", "single points in HSE06, then DD-PBE0, with the search for lower states, in our DFT code, 4 runs (111 atoms): 42 to 59 s each on one H100."]}